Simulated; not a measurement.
{"formula": "Ge", "space_group": "P6_3/mmc", "property": "shifts of the vibrations at Γ with pressure", "method": {"name": "harmonic modes at Γ, from force constants by perturbation theory in r²SCAN, in cells with 1% less and more volume, with the shape and atoms relaxed", "program": "The DFT code, with our own scripts for the modes and their slopes", "known_error": "In our tests on 14 insulators without moments, half of 62 measured slopes, all under 10 cm⁻¹ per GPa, were met within 0.4, and nine in ten within 1.1."}, "notes": ["A Grüneisen parameter is −d ln ν/d ln V, and a slope is that times the frequency over the bulk modulus, both at zero pressure and 0 K.", "In our tests, two codes' Grüneisen parameters differed by up to 0.15 for lines above 170 cm⁻¹, and mostly by up to 0.4 for those from 90 to 150, and none under 90 was compared. For a line near 90 cm⁻¹ that pressure softens fast, they were −5.9 and −4.4.", "In our tests on 20 non-magnetic metals in r²SCAN, 1.5 times the k-points along each axis changed the highest line's Grüneisen parameter by 3% or less in 18, and by 10 and 14% in the other two.", "The k-points can move a metal's low modes far: in our tests a denser mesh raised one by half in one metal, and made a large imaginary one real in another."], "caution": "The crystal's structure or ground state is in some doubt; see the notes after the results.", "structure": {"cell": {"a": 3.996, "c": 6.603}, "sites": [["Ge", "4f", "1/3", "2/3", 0.063]], "relaxed_in": "r²SCAN", "starting_structure": "a calculated one from the Materials Project"}, "values": {"highest_mode_slope_cm-1_per_GPa": 4.3, "highest_mode_gruneisen_parameter": 1.03, "least_gruneisen_parameter_of_modes_from_50_cm-1": -1.2, "modes": [{"frequency_cm-1": 59, "symmetry": "E2u", "allowed_in": "neither Raman nor infrared", "gruneisen_parameter": -1.2, "slope_cm-1_per_GPa": -1.0}, {"frequency_cm-1": 223, "symmetry": "B1g", "allowed_in": "neither Raman nor infrared", "gruneisen_parameter": 0.59, "slope_cm-1_per_GPa": 1.9}, {"frequency_cm-1": 238, "symmetry": "B2u", "allowed_in": "neither Raman nor infrared", "gruneisen_parameter": 1.67, "slope_cm-1_per_GPa": 5.6}, {"frequency_cm-1": 281, "symmetry": "E2g", "allowed_in": "Raman", "gruneisen_parameter": 1.34, "slope_cm-1_per_GPa": 5.3, "kinetic_energy_and_motion": "stretches Ge–Ge"}, {"frequency_cm-1": 295, "symmetry": "A1g", "allowed_in": "Raman", "gruneisen_parameter": 1.04, "slope_cm-1_per_GPa": 4.3, "kinetic_energy_and_motion": "stretches Ge–Ge"}, {"frequency_cm-1": 295, "symmetry": "E1g", "allowed_in": "Raman", "gruneisen_parameter": 1.03, "slope_cm-1_per_GPa": 4.3, "kinetic_energy_and_motion": "stretches Ge–Ge"}], "bulk_modulus_GPa": 71, "percent_change_of_axes_for_1_percent_of_volume": {"a": 0.34, "c": 0.32}}, "measured": ["Measured on Ge (Fd-3m): bulk modulus 77 GPa (experimental reference value).", "Measured on Ge (Fd-3m): bulk modulus 77 GPa (298 K).", "Measured on Ge (diamond structure, Fd-3m): bulk modulus 77 GPa (single crystal)."], "ground_state": {"method": "r²SCAN", "program": "dft", "energy_above_hull_meV_per_atom": 16, "magnetic_order": "none"}, "notes_on_the_results": {"notes": ["A separate calculation of its harmonic spectrum, by frozen waves, found no imaginary mode at its own wavevectors.", "The remaining notes are on the crystal's structure and ground state.", "Another structure of this formula, a measured one (COD 9011999) in space group Fd-3m, lies 15 meV per atom below the crystal.", "In r²SCAN, a gap as narrow as this crystal's is often half the real one, or less."]}, "run_times": {"this_property": ["r²SCAN relaxation in a fixed cell, 5 runs (4 atoms, 2,890 k-points): from 6 s (1 step) to 10 s (3 steps) on 16 vCPUs (AMD EPYC), summing to 38 s.", "r²SCAN DFPT Γ-point phonons with their ground state, 3 runs (4 atoms, 2,890 k-points): 1.9 to 2.7 min each on 16 vCPUs, summing to 6.6 min.", "Together these used 1.9 vCPU-hours."]}}